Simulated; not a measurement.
{"formula": "VMn2Rh3", "space_group": "Pmmm", "property": "orbital make-up of the electronic states", "method": {"name": "r²SCAN, with Löwdin's projections of the states", "program": "our DFT code", "known_error": "In our tests on 61 crystals, our DFT code and VASP agreed within 0.05 eV on a centre and 1 point on a share nine times in ten, but another choice of orbitals often changes a share by 10 to 60% of itself, and typically moves a centre by 0.1 eV, or by 0.3 for an early metal's d and 0.7 for a metal's p."}, "notes": ["Our DFT code projects the states on free atoms' orbitals, made orthogonal by Löwdin's method, and our own script averages over energy, so counts and shares are approximate.", "A shell's centre is the mean energy of the middle 80% of its filled states, over all its element's atoms, and its marks are the means around their 10% and 90% points. Its count includes its share of the bonds, so a formally empty shell has one too.", "Energies are from the Fermi level, and states are counted down to −12 eV, or −17 for V 3d. A shell may have gaps between its marks, so its centre is a mean and needn't be a level. Weight in a distant band can pull a mark far out, and the centre too.", "Densities of states are of both spins, and are converged to about 5%, except beside narrow peaks and in dips. Those at the Fermi level are averaged over about 0.1 eV, so beside a steep edge they take in its tail.", "The rest of the states lies in shells that aren't named, such as most elements' outer s, or in no orbital, as between the atoms. Most metals' empty p shells aren't projected on, so their neighbours' counts and shares take in part of that weight.", "The remaining notes are on the crystal's structure and ground state.", "r²SCAN can give a metal moments that are too large, or that the real one lacks, and can choose the wrong order.", "r²SCAN's large moments on Mn made several metals' volumes over 5% too large in our tests."], "structure": {"cell": {"a": 2.802, "b": 3.467, "c": 8.465}, "sites": [["V", "1a", 0, 0, 0], ["Mn", "2q", 0, 0, 0.3378], ["Rh", "1h", 0.5, 0.5, 0.5], ["Rh", "2t", 0.5, 0.5, 0.1623]], "relaxed_in": "r²SCAN", "starting_structure": "a calculated one from the Alexandria database"}, "values": {"filled_shells": {"V 3d": {"electrons_per_atom": 3.7, "centre_eV": -2.32, "lower_mark_eV": -4.7, "upper_mark_eV": -0.4}, "Mn 3d": {"electrons_per_atom": 5.5, "centre_eV": -3.04, "lower_mark_eV": -4.8, "upper_mark_eV": -1.1}, "Rh 4d": {"electrons_per_atom": 8.4, "centre_eV": -2.9, "lower_mark_eV": -4.8, "upper_mark_eV": -0.9}}, "states_at_the_fermi_level_per_eV_per_atom": 0.56, "mean_states_per_eV_per_atom_in_ranges_from_the_fermi_level": {"−1.5 to 0 eV": 1.0, "−0.3 to 0 eV": 0.7, "0 to 0.3 eV": 0.51, "0 to 1.5 eV": 0.87}, "shares_at_the_fermi_level_percent": {"Rh 4d": 42, "V 3d": 24, "Mn 3d": 17, "the rest": 17}, "states_at_the_fermi_level_per_eV_per_atom_of_its_element": {"V 3d": 0.82, "Mn 3d": 0.28, "Rh 4d": 0.48}}, "ground_state": {"method": "r²SCAN", "program": "our DFT code", "energy_above_hull_meV_per_atom": 22, "magnetic_order": "ferrimagnetic"}, "notes_on_the_results": {"notes": ["Within 1.5 eV of the Fermi level the density of states, per eV and atom and averaged over about 0.1 eV, is highest (1.64) at the lower end of that range. Within 1.5 eV of the Fermi level it is lowest (0.49) at +0.20 eV.", "The remaining notes are on the crystal's structure and ground state.", "The crystal's relaxation began in space group P4/mmm with 6 atoms in the primitive cell, and didn't keep that symmetry."]}, "run_times": {"this_property": ["Our DFT code, r²SCAN single point with density of states (12 atoms, 350 k-points, 1,824-point k-mesh for the density of states, spin-polarised): 90 s on 16 vCPUs (AMD EPYC)."]}}